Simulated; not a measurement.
{"formula": "AgCuS", "space_group": "Pnma", "property": "point defect", "of": {"defect": "S vacancy"}, "method": {"name": "r²SCAN supercell at one k-point, searched from several starting structures in PBEsol, corrected for its size, and set against HSE06's band edges", "program": "VASP 6.6.1, with our DFT code for the band edges and the permittivity, and pydefect 0.10.1 for the correction", "known_error": "Seven anion vacancies' levels were 0.6 eV from measured ones on average; formation energies were 0.5 eV off for Schottky and Frenkel pairs, nearly all in halides, and a like calculation of neutral oxygen vacancies was 0.8 eV off."}, "notes": ["The remaining notes are on the crystal's structure and ground state.", "A measured crystal that otherwise matches it is reported with a distortion to a lower symmetry, which the calculated one lacks.", "r²SCAN puts Cu's and Ag's filled d levels too high, so such a compound's gap is typically 0.6 to 1.1 eV too narrow, and can close."], "caution": "Some of these results are doubtful; see the notes after them.", "values": {"stable_charges": null, "transition_levels": null, "formation_energy_with_fermi_level_at_valence_band_top_eV": null, "formation_energy_with_fermi_level_in_mid_gap_eV": null}, "structure": {"cell": {"a": 8.156, "b": 3.98, "c": 6.577}, "sites": [["Ag", "4c", 0.0127, 0.25, 0.1787], ["Cu", "4c", 0.24, 0.25, 0.8015], ["S", "4c", 0.2268, 0.25, 0.4519]], "relaxed_in": "r²SCAN", "starting_structure": "a measured one from the Crystallography Open Database"}, "ground_state": {"method": "r²SCAN", "program": "our DFT code", "energy_above_hull_meV_per_atom": 17, "magnetic_order": "none"}, "notes_on_the_results": {"notes": ["Charges from +2 to −4 were calculated, in a supercell of 48 atoms whose images lie 10.3 Å apart. There, at one mean-value k-point, away from Γ, VASP relaxed 18 defect structures with PBEsol, and then, with r²SCAN, the best at each charge that the defect held. A relaxation stops, often at its first step in the second functional, once it is predicted to gain under 4 meV more in the first or 8 meV in the second, and that gain is counted. One that runs out of steps may have up to 50 meV left. The size correction (after Kumagai and Oba) uses a static permittivity of 12 to 22 by axis. Of two sites it is on the one that is lowest at a charge of +2, by 0.00 eV in PBEsol. Its other charges were started only there, and on another site its levels may differ.", "The band edges are HSE06's, by our DFT code, 1.2 eV apart. Aligned by the mean electrostatic potential, HSE06's valence-band top lies 0.68 eV below r²SCAN's, and its conduction-band bottom 0.12 eV below r²SCAN's, whose gap is 0.66 eV with the supercell's settings. Unless it is said below, a deep level stays put while those edges move, so its depth changes by that edge's shift.", "The defect's levels aren't settled, since at a charge of −4 the whole cell rearranged. Started from the same rearrangement, the perfect supercell gains nothing that matters in PBEsol, so the rearrangement is the defect's own, and reaches too far for this cell.", "The study goes on without counting those runs of the defect, so none of the numbers below is settled. That leaves no calculated state at a charge of −4, though one there may be stable. It may lie far lower, so any formation energy below may be far too high, and any charge beyond those that were calculated is a guess. As the Fermi level rises through the gap, the defect's charge goes from 0 to −2. (0/−2) lies 1.01 eV above the valence-band top and 0.21 eV below the conduction-band bottom. It takes more than one electron at once (negative U), and there the charge −1 lies 0.11 eV higher.", "At a charge of 0, one Ag atom nearby moves 2.3 Å, into the empty site, and then has 3 Cu at 2.70 to 2.76 Å and 5 Ag at 2.86 to 3.05 Å. At a charge of −2, one Cu atom nearby moves 1.6 Å towards the site, and then has 2 Cu at 2.43 Å and 6 Ag at 2.58 to 2.68 Å.", "Formation energy, not settled: 1.44 eV with the Fermi level in mid-gap (1.44 eV at the valence-band top and 1.03 eV at the conduction-band bottom), under the conditions of growth that favour the defect most, with a chemical potential, counted from the element at 0 K, of −0.42 eV for S, in equilibrium with solid Cu₃S₂ (structure by analogy) and solid CuS from our own calculations. Under the conditions that favour it least, it costs 0.05 eV more. These energies put the crystal 17 meV per atom above its competing phases of other formulas, which is within the functional's error, so it is taken as level with them, which narrows the chemical potentials' range or fixes them.", "At a charge of −2 the defect can capture a hole from the valence-band top, which frees 0.90 eV. Its luminescence isn't settled, since its levels aren't, so these numbers are only for information. The atoms then rearrange, by 31.2 amu^½ Å in mass-weighted distance, and give 0.02 eV to phonons, so the emission peaks at 0.88 eV. An atom moves by 1.5 Å or more, so that distance is too long if a like site lies nearer. They relax too little within the cell for the phonons' energy to be told from noise, but by a classical estimate the band is 0.08 eV wide at half its height at 300 K. The two states' parabolas cross 8.5 eV up, which is the classical barrier to capture without light. Any error in HSE06's gap passes into these energies. This capture is at the level (−1/−2), 0.90 eV above the valence-band top and 0.32 eV below the conduction-band bottom. That isn't among the levels above, since the state at a charge of −1 misses being stable by 0.11 eV where it comes nearest. In that state, with one unpaired electron and 46% of the atoms' spin on four Ag, two Cu and one S, one Ag atom nearby moves 2.3 Å, into the empty site, and then has 3 Cu at 2.68 to 2.74 Å and 5 Ag at 2.86 to 2.92 Å.", "At a charge of −2 and −4 at least one starting structure didn't settle, or rearranged the whole cell, and is left out. That near the conduction-band bottom, and at so high a charge, (0/−2) may not lie in the gap at all, given the error of the correction for the cell's size.", "These further numbers aren't settled. A state at a charge of −4 isn't counted, since the whole cell rearranged. If it is counted, then by r²SCAN's own states, at 0, −1, −2, −3 and −4, the uncounted state at a charge of −4 misses being stable by 0.96 eV. A carrier in a wide orbital is counted from its band edge there, and moves with it from r²SCAN to HSE06. The energy of so spread an electron depends on the cell. At its one k-point, the perfect crystal's lowest empty level lies 0.29 eV above the conduction-band bottom.", "At a charge of 0 it has in effect become Ag on S's site beside a vacancy of Ag. No barrier to that change was calculated, so a plain vacancy may persist, with other levels. Only the nearest neighbours are listed, so longer bonds may be left out.", "The remaining notes are on the crystal's structure and ground state.", "The crystal's relaxation began in space group Pmc2_1 with 12 atoms in the primitive cell, and ended within 0.03 Å of the higher symmetry of space group Pnma."]}, "run_times": {"this_property": ["Our DFT code, r²SCAN single point, 2 runs (12 atoms): 11 s (54 k-points) and 27 s (200 k-points) on 4 vCPUs (AMD EPYC).", "Our DFT code, HSE06 single point with band energies (12 atoms, 72 k-points, bands at 2 k-points): 1.9 min on 16 vCPUs (AMD EPYC).", "Our DFT code, r²SCAN single point with band energies (12 atoms, 108 k-points, bands at 4 k-points): 17 s on 4 vCPUs (AMD EPYC).", "Our DFT code, r²SCAN DFPT Γ-point phonons, permittivity and Born charges with their ground state (12 atoms, 200 k-points, further k-points of its own for the field's response): 2.9 min on 16 vCPUs (AMD EPYC).", "pydefect, finite-size charge corrections, 21 runs: 2 to 3 s each on 4 vCPUs, summing to 47 s.", "Its runs, timed or not, include those on the perfect crystal, and any on an element, but not those behind its hull of competing phases."]}}